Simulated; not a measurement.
{"material": "amorphous SiO₂/largely crystalline HfO₂ with an oxide layer of Ga, at 10.9×10¹⁴ cations/cm²", "family": "thinner and thicker dipole layers between amorphous silica and largely crystalline hafnia", "design": {"dopant": "Ga", "codopant": null, "share": 50, "cations": 12}, "added_cations_1e14_per_cm2": {"Ga": 10.88}, "method": "Learned potentials made this structure. NEP89 quenched the two films, and PET-MAD relaxed them, and then, with every mass set to 25 u, melted the middle of the stack at 5000 K, held it at 3200 K for 4.5 ps, cooled it to 1400 K in 9 ps and then to 100 K, and relaxed it. r²SCAN at 500 eV (PAW, Γ point, dipole correction) then relaxed it for up to 12 steps, towards 0.12 eV/Å. Atoms tagged 0 stayed where the potentials put them, and those tagged 2 moved as one body. The undoped stacks' and crystalline oxides' values were calculated beforehand in the DFT code, with the same PAW files. A threshold shift is the vacuum step of a blank, which is the same stack with a layer of HfO₂, less this stack's. The blank's layer has as many cations as this one. What HSE06 adds to the blank is taken from a blank with eight. No cell was tested for whether bonds still join the silica to the hafnia.", "check_against_measurements": "At this dose the method failed its check. With La, Al and Y, mean shifts from the blank were 0.37 V off, where predicting no shift gives 0.29, though the three came out in the measured order. From the stack with no layer, which wasn't the check's zero, they were 0.20 V off. The measured values were interpolated or scaled from other doses, and the other elements and quantities are unchecked at this one. No measured shift was compared for Ga.", "limits": "There is no silicon channel, gate metal or fixed charge, and the layer was put at the interface by hand. The potentials have no explicit long-range electrostatics. PET-MAD's energies favour large dipoles more than r²SCAN's do, so it probably exaggerates differences between layers. The slab's free faces can set its gap. The melt's height is fixed by an assumed volume for each oxide, which the added thickness mostly repeats.", "note": "This is one small glass. Its step scatters from glass to glass by 0.6 to 1.2 V, depending on the layer, so only the mean of many is a prediction. A state's shares are as the DFT code divides it among the atoms, and another division would give other shares.", "zero_of_the_shifts": "The blank only adds HfO₂ to HfO₂, which should shift nothing, yet its vacuum step lies 0.41 ± 0.05 V from that of the stack with no layer, for an unknown cause. So the zero of these shifts is unsure by about that much, and those from the blank were mostly more negative than the measured ones.", "threshold_shift_of_all_cells_V": {"mean": 0.132, "standard_error": 0.076, "cells": 128, "mean_from_the_stack_with_no_layer": 0.542}, "r2SCAN": {"vacuum_step_hafnia_less_silica_eV": -1.328, "slab_gap_eV": 3.495, "highest_filled_state_shares": {"O": 0.94, "Si": 0.0, "Hf": 0.01, "Ga": 0.04}, "lowest_empty_state_shares": {"O": 0.56, "Si": 0.01, "Hf": 0.09, "Ga": 0.33}, "threshold_shift_V": -0.389, "largest_force_left_eV_per_angstrom": 0.106, "dopants": {"Ga": {"effective_coordination_number": 4.09, "oxygen_bond_angstrom": 1.871, "share_of_its_oxygens_on_Si": 0.16, "share_of_its_oxygens_on_Hf": 0.81}}, "Si_O_Si_bridges": 45, "oxygens_on_one_Si": 6, "O_O_bonds": 0}, "structure_from_the_learned_potentials": {"cell_angstrom": [10.5, 10.5, 30.0], "elements": "O O Si O O O O O O Si Si Si Si O O Si O Si O O O Si Si O O Si O O Si O O O O Si O Si Si O O Si O O O O O O O O Si O O O Si O O O O Si Si Si Si O Si Si O O O O O Si O O Hf O O Hf O Hf Hf O O O Hf Hf O O Hf O Hf O Hf O O O Hf O Hf O O O O O Hf O O O O O O O O O O O O O O O O Hf O O Hf Hf O O O Hf O O Hf Hf O O O Hf O O Hf Hf O Hf Hf Hf O Ga Ga Ga O O O Ga Ga O O O Ga Ga Ga O O O O O Ga Ga Ga O O O O O Ga O", "tags": "110010010100100011101110111010101001111001101001011001010110000100111010212121212121211122222212111112212222111211112111111211222211222212212122111111111111111111111111111111", "positions_angstrom": [[0.39, 4.579, 12.919], [4.325, 8.587, 10.079], [0.344, 5.976, 6.404], [9.718, 9.804, 5.592], [4.207, 2.912, 10.662], [4.152, 6.838, 8.09], [7.251, 0.693, 5.476], [10.412, 5.552, 10.417], [0.529, 8.757, 7.711], [7.091, 10.209, 11.603], [0.458, 9.596, 9.083], [3.5, 6.407, 6.663], [5.237, 5.618, 12.137], [6.832, 5.11, 6.954], [0.654, 3.058, 8.135], [5.507, 4.121, 6.822], [7.054, 10.173, 9.966], [9.113, 8.012, 12.698], [8.102, 5.941, 9.261], [6.113, 8.684, 8.096], [0.703, 3.0, 10.664], [5.414, 3.703, 9.912], [9.295, 6.764, 10.102], [4.323, 5.068, 6.207], [0.224, 8.4, 12.579], [1.418, 9.361, 12.012], [6.476, 5.36, 13.099], [5.189, 3.599, 8.33], [0.179, 2.123, 9.393], [5.562, 2.706, 5.95], [5.602, 9.707, 12.076], [8.28, 10.356, 7.68], [8.488, 4.09, 14.607], [6.818, 10.139, 8.363], [4.544, 0.043, 5.56], [1.703, 1.533, 13.577], [3.909, 3.046, 12.258], [7.557, 1.245, 11.913], [9.813, 8.288, 9.692], [5.759, 1.071, 6.113], [3.595, 9.379, 7.711], [4.805, 7.165, 12.226], [6.826, 2.972, 10.119], [9.48, 6.137, 7.333], [4.052, 4.617, 12.653], [8.721, 3.647, 7.684], [3.735, 7.748, 5.701], [1.412, 9.499, 10.389], [0.486, 8.895, 6.077], [9.131, 1.799, 9.788], [8.634, 6.954, 11.57], [1.92, 6.02, 6.881], [4.563, 8.34, 8.515], [8.876, 3.606, 11.634], [1.916, 9.595, 5.632], [5.498, 5.191, 10.572], [0.292, 7.362, 5.507], [4.431, 8.632, 11.692], [8.088, 2.396, 10.899], [8.717, 0.44, 6.208], [3.476, 9.358, 6.082], [0.119, 4.393, 5.925], [10.071, 3.192, 6.919], [10.381, 4.241, 11.419], [9.642, 1.796, 6.207], [0.574, 0.648, 8.707], [2.97, 8.984, 12.338], [1.143, 0.31, 12.705], [4.902, 2.04, 13.02], [8.234, 5.179, 7.821], [8.207, 9.331, 12.391], [5.866, 0.78, 7.71], [6.673, 5.91, 22.997], [10.382, 5.582, 20.877], [4.924, 7.024, 22.706], [6.686, 1.895, 19.11], [6.672, 4.537, 24.469], [4.94, 4.478, 20.325], [1.426, 3.246, 24.097], [8.802, 10.484, 18.78], [3.175, 4.538, 24.468], [6.782, 0.453, 20.761], [8.425, 8.497, 24.093], [1.447, 1.094, 16.517], [1.427, 9.752, 22.51], [3.187, 8.461, 20.286], [8.5, 0.101, 16.686], [0.214, 9.946, 16.359], [3.173, 5.91, 22.994], [3.174, 9.787, 24.469], [10.174, 0.664, 22.993], [10.174, 4.54, 24.47], [3.175, 2.096, 24.524], [6.675, 7.346, 24.522], [1.612, 4.452, 20.455], [1.426, 4.501, 22.513], [2.852, 1.647, 19.161], [0.932, 2.718, 19.848], [5.536, 3.029, 15.494], [6.619, 0.605, 17.524], [2.603, 7.789, 16.752], [8.423, 4.502, 22.514], [8.425, 3.246, 24.097], [2.732, 1.108, 14.792], [10.174, 2.098, 24.521], [3.174, 7.346, 24.52], [4.924, 1.775, 22.706], [10.174, 7.349, 24.521], [7.826, 8.9, 16.191], [1.212, 0.348, 18.856], [1.207, 8.074, 18.827], [8.423, 9.751, 22.509], [4.8, 8.82, 18.362], [10.14, 0.321, 20.927], [6.478, 8.488, 20.541], [2.963, 0.39, 20.867], [8.424, 7.026, 22.705], [3.258, 5.724, 20.836], [6.817, 5.678, 20.789], [5.47, 4.562, 16.856], [5.102, 6.082, 18.733], [6.481, 3.224, 20.714], [10.095, 6.717, 19.181], [6.674, 0.661, 22.996], [4.797, 0.978, 19.294], [1.552, 5.523, 18.651], [10.174, 9.79, 24.463], [1.426, 8.497, 24.093], [4.924, 9.748, 22.512], [1.426, 1.778, 22.706], [8.334, 9.488, 20.426], [1.296, 9.471, 20.396], [4.925, 4.499, 22.511], [6.675, 2.096, 24.522], [6.675, 9.788, 24.468], [4.925, 8.494, 24.095], [3.354, 3.245, 20.325], [8.424, 1.777, 22.705], [3.174, 0.661, 22.997], [3.271, 7.349, 18.543], [1.424, 7.026, 22.704], [4.83, 9.76, 20.351], [10.173, 5.912, 22.997], [4.925, 3.245, 24.095], [8.813, 7.222, 14.101], [7.396, 2.758, 15.368], [0.88, 8.326, 16.878], [4.949, 10.224, 17.097], [3.187, 0.445, 17.349], [7.549, 3.297, 17.187], [2.398, 2.617, 12.643], [10.117, 1.433, 19.347], [8.192, 7.279, 16.762], [3.597, 5.07, 16.64], [8.107, 7.472, 18.712], [7.0, 5.97, 16.108], [8.176, 4.17, 20.557], [9.34, 3.647, 17.547], [10.326, 3.859, 14.481], [5.302, 3.456, 18.489], [10.032, 7.06, 17.05], [0.207, 4.398, 16.267], [5.19, 10.34, 15.328], [9.971, 8.265, 20.55], [1.903, 4.528, 17.074], [7.708, 5.779, 14.282], [4.671, 1.384, 14.664], [0.564, 2.133, 14.606], [8.177, 1.204, 15.116], [9.02, 4.933, 18.856], [8.622, 2.538, 19.671], [2.21, 2.757, 17.47], [6.531, 6.996, 19.516], [10.056, 1.894, 17.384]]}, "structure_after_r2SCAN": {"cell_angstrom": [10.5, 10.5, 30.0], "elements": "O O Si O O O O O O Si Si Si Si O O Si O Si O O O Si Si O O Si O O Si O O O O Si O Si Si O O Si O O O O O O O O Si O O O Si O O O O Si Si Si Si O Si Si O O O O O Si O O Hf O O Hf O Hf Hf O O O Hf Hf O O Hf O Hf O Hf O O O Hf O Hf O O O O O Hf O O O O O O O O O O O O O O O O Hf O O Hf Hf O O O Hf O O Hf Hf O O O Hf O O Hf Hf O Hf Hf Hf O Ga Ga Ga O O O Ga Ga O O O Ga Ga Ga O O O O O Ga Ga Ga O O O O O Ga O", "tags": "110010010100100011101110111010101001111001101001011001010110000100111010212121212121211122222212111112212222111211112111111211222211222212212122111111111111111111111111111111", "positions_angstrom": [[0.508, 4.704, 12.775], [4.339, 8.601, 10.078], [0.344, 5.976, 6.404], [9.718, 9.804, 5.592], [4.212, 3.042, 10.606], [4.152, 6.838, 8.09], [7.251, 0.693, 5.476], [10.448, 5.585, 10.299], [0.529, 8.757, 7.711], [7.108, 10.282, 11.585], [0.458, 9.596, 9.083], [3.5, 6.407, 6.663], [5.31, 5.712, 12.12], [6.832, 5.11, 6.954], [0.654, 3.058, 8.135], [5.507, 4.121, 6.822], [7.069, 10.205, 9.956], [9.179, 8.099, 12.652], [8.102, 5.972, 9.253], [6.113, 8.684, 8.096], [0.746, 3.014, 10.628], [5.457, 3.783, 9.894], [9.316, 6.79, 10.068], [4.323, 5.068, 6.207], [0.274, 8.5, 12.559], [1.487, 9.423, 11.979], [6.517, 5.375, 13.111], [5.189, 3.599, 8.33], [0.196, 2.119, 9.384], [5.562, 2.706, 5.95], [5.602, 9.835, 12.05], [8.28, 10.356, 7.68], [8.722, 4.213, 14.511], [6.818, 10.139, 8.363], [4.544, 0.043, 5.56], [1.859, 1.599, 13.493], [3.954, 3.214, 12.193], [7.592, 1.308, 11.896], [9.806, 8.334, 9.69], [5.759, 1.071, 6.113], [3.595, 9.379, 7.711], [4.97, 7.276, 12.233], [6.864, 3.044, 10.106], [9.48, 6.137, 7.333], [4.048, 4.788, 12.595], [8.721, 3.647, 7.684], [3.735, 7.748, 5.701], [1.45, 9.504, 10.36], [0.486, 8.895, 6.077], [9.149, 1.818, 9.786], [8.724, 6.975, 11.574], [1.92, 6.02, 6.881], [4.563, 8.34, 8.515], [8.935, 3.679, 11.583], [1.916, 9.595, 5.632], [5.571, 5.271, 10.559], [0.292, 7.362, 5.507], [4.485, 8.702, 11.683], [8.124, 2.461, 10.884], [8.717, 0.44, 6.208], [3.476, 9.358, 6.082], [0.119, 4.393, 5.925], [10.071, 3.192, 6.919], [10.444, 4.292, 11.324], [9.642, 1.796, 6.207], [0.574, 0.648, 8.707], [3.015, 9.0, 12.333], [1.24, 0.389, 12.645], [5.03, 2.295, 12.932], [8.234, 5.179, 7.821], [8.219, 9.37, 12.344], [5.866, 0.78, 7.71], [7.124, 6.164, 22.752], [10.81, 5.85, 20.637], [5.376, 7.278, 22.461], [7.116, 2.183, 18.871], [7.123, 4.791, 24.224], [5.36, 4.756, 20.098], [1.877, 3.501, 23.852], [9.259, 10.717, 18.547], [3.626, 4.792, 24.223], [7.262, 0.703, 20.538], [8.876, 8.751, 23.848], [1.822, 1.306, 16.42], [1.878, 10.006, 22.266], [3.614, 8.712, 20.002], [8.93, 0.286, 16.471], [0.568, 10.168, 16.131], [3.624, 6.164, 22.75], [3.625, 10.041, 24.224], [10.625, 0.918, 22.748], [10.625, 4.794, 24.225], [3.626, 2.351, 24.279], [7.126, 7.601, 24.277], [2.035, 4.715, 20.221], [1.877, 4.755, 22.269], [3.343, 1.945, 18.947], [1.379, 2.969, 19.632], [5.808, 3.206, 15.401], [7.039, 0.831, 17.324], [3.027, 8.116, 16.472], [8.874, 4.756, 22.27], [8.876, 3.5, 23.852], [2.965, 1.155, 14.625], [10.626, 2.352, 24.276], [3.624, 7.6, 24.275], [5.376, 2.029, 22.462], [10.626, 7.604, 24.276], [8.163, 9.121, 16.0], [1.685, 0.621, 18.573], [1.629, 8.341, 18.55], [8.874, 10.005, 22.264], [5.234, 9.064, 18.108], [10.607, 0.578, 20.68], [6.917, 8.734, 20.266], [3.387, 0.639, 20.614], [8.875, 7.28, 22.461], [3.684, 5.992, 20.595], [7.254, 5.956, 20.559], [5.768, 4.814, 16.678], [5.538, 6.335, 18.504], [6.919, 3.508, 20.459], [10.514, 6.979, 18.931], [7.125, 0.915, 22.752], [5.27, 1.248, 19.155], [1.916, 5.786, 18.423], [10.625, 10.044, 24.218], [1.876, 8.751, 23.848], [5.375, 10.002, 22.267], [1.877, 2.032, 22.462], [8.77, 9.736, 20.185], [1.742, 9.725, 20.134], [5.376, 4.753, 22.267], [7.126, 2.351, 24.278], [7.126, 10.042, 24.223], [5.376, 8.748, 23.851], [3.778, 3.52, 20.152], [8.875, 2.031, 22.461], [3.625, 0.915, 22.753], [3.705, 7.616, 18.235], [1.875, 7.281, 22.46], [5.273, 9.992, 20.111], [10.624, 6.166, 22.753], [5.376, 3.5, 23.85], [8.926, 7.311, 14.071], [7.647, 2.873, 15.295], [1.284, 8.56, 16.618], [5.407, 10.465, 16.866], [3.712, 0.808, 17.145], [7.9, 3.449, 17.094], [2.473, 2.714, 12.552], [10.558, 1.693, 19.134], [8.619, 7.473, 16.419], [3.918, 5.419, 16.511], [8.56, 7.72, 18.439], [7.31, 6.141, 15.993], [8.612, 4.434, 20.326], [9.7, 3.866, 17.38], [10.558, 3.981, 14.361], [5.608, 3.684, 18.288], [10.454, 7.284, 16.771], [0.518, 4.622, 16.075], [5.573, 10.552, 15.086], [10.423, 8.524, 20.31], [2.224, 4.785, 16.856], [7.866, 5.825, 14.146], [4.894, 1.575, 14.544], [0.81, 2.271, 14.556], [8.527, 1.401, 14.934], [9.42, 5.19, 18.641], [9.071, 2.789, 19.482], [2.6, 3.034, 17.237], [6.996, 7.239, 19.24], [10.452, 2.138, 17.204]]}, "run_times": ["melt and quench of 2 cells with the learned potential PET-MAD, 64 runs (174 atoms): 2,351 to 6,699 s each on 4 vCPUs (AMD EPYC, Intel Xeon).", "r²SCAN relaxation, 128 runs (174 atoms): 99 to 1,350 s each on 16 vCPUs (AMD EPYC, Intel Xeon).", "HSE06 single point, 4 runs (174 atoms): 418 to 975 s each on 16 vCPUs (AMD EPYC, Intel Xeon)."]}